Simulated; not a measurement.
{"formula": "AgInS2", "space_group": "I-42d", "property": "point defect", "of": {"defect": "Tm on Ag's site"}, "method": {"name": "HSE06 supercell at one k-point, with the atoms relaxed from where r²SCAN left them after a search in PBEsol, and corrected for its size, with r²SCAN's changes of energy in a larger supercell of 96 atoms, with the 4f electrons of Tm held in the core, as many as Tm³⁺ has", "program": "VASP 6.6.1, with our DFT code for the band gap and the permittivities, and pydefect 0.10.1 for the correction", "known_error": "This sort of defect wasn't checked systematically, but donors' levels deeper than 0.1 eV were 0.3 eV from measured ones on average, and anion vacancies' 0.5 eV; any level at which the 4f shell of Tm gains or loses an electron is missing, and so is any charge that needs one; those tests had no larger supercell and no relaxation in the hybrid."}, "notes": ["Charges from +2 to 0 were calculated, in a supercell of 48 atoms whose images lie 10.9 Å apart. There, at one mean-value k-point, away from Γ, VASP relaxed eight defect structures with PBEsol, and then, with r²SCAN, the best at each charge that the defect held. A relaxation stops, often at its first step in the second functional, once it is predicted to gain under 4 meV more in the first or 8 meV in the second, and that gain is counted. One that runs out of steps may have up to 50 meV left. The size correction (after Kumagai and Oba) uses a static permittivity of 9.5 to 10.1 by axis.", "Only the nearest neighbours are listed, so longer bonds may be left out.", "A shallow level's depth isn't the hybrid's own, since the model takes its mass and permittivity from the study in r²SCAN.", "The remaining notes are on the crystal's structure and ground state.", "r²SCAN puts Cu's and Ag's filled d levels too high, so such a compound's gap is typically 0.6 to 1.1 eV too narrow, and can close."], "caution": "Some of these results are doubtful; see the notes after them.", "values": {"host_band_gap_eV": 1.53, "stable_charges": [2, 1, 0], "further_charges_may_be_stable": true, "transition_levels": [{"charges": "+2/+1", "above_valence_band_eV": 1.44, "below_conduction_band_eV": 0.09, "kind": "shallow donor"}, {"charges": "+1/0", "above_valence_band_eV": 1.51, "below_conduction_band_eV": 0.02, "kind": "shallow donor"}]}, "structure": {"cell": {"a": 5.897, "c": 11.328}, "sites": [["Ag", "4a", 0, 0, 0], ["In", "4b", 0, 0, 0.5], ["S", "8d", 0.2618, 0.25, 0.125]], "relaxed_in": "r²SCAN", "starting_structure": "a measured one from the Crystallography Open Database"}, "ground_state": {"method": "r²SCAN", "program": "our DFT code", "energy_above_hull_meV_per_atom": 0, "magnetic_order": "none"}, "notes_on_the_results": {"notes": ["VASP then relaxed the perfect cell and two of the defect's structures in HSE06, on the same lattice. The perfect cell's atoms moved by up to 0.02 Å, which gained 0.03 eV, and the defect's structures were given the same moves beforehand. The valence-band top is the perfect cell's highest level, moved by r²SCAN's step from its k-point to the true top. The gap of 1.53 eV is HSE06's by our DFT code on r²SCAN's structure, plus the 0.06 eV by which relaxing widened it at the cell's k-point.", "With r²SCAN, VASP also relaxed the states that are stable or nearly so in a larger supercell, of 96 atoms whose images lie 13.7 Å apart, and corrected them likewise. That changed their energies by +0.03 eV at +2. HSE06 wasn't run in that cell, and its energies at those charges are given the same changes.", "As the Fermi level rises through the gap, the defect's charge goes from +2 to +1, then 0. (+2/+1) is shallow: no deeper state of its electron was found, and a hydrogen-like model with a calculated band mass of 0.15 free-electron masses binds it by roughly 0.088 eV. (+1/0) is shallow: no deeper state of its electron was found, and a hydrogen-like model with a calculated band mass of 0.15 free-electron masses binds it by roughly 0.022 eV. No negative state was found to be stable in the gap.", "Counting from the valence-band top, the study from r²SCAN's energies, in HSE06's gap of 1.47 eV on r²SCAN's structure, has (+2/+1) shallow, about 0.088 eV from the conduction-band bottom by a hydrogen-like model; (+1/0) shallow, about 0.022 eV from the conduction-band bottom by a hydrogen-like model.", "At a charge of +2, it has 4 S at 2.57 Å, where Ag had 4 S at 2.57 Å.", "In HSE06 some of the charge is in a band at a charge of +1, so that state is left out.", "The defect's own relaxation in HSE06 gained 0.01 eV at +2.", "The 4f electrons of Tm are held in the core, so any band edge, level or trapping that they would bring is left out. No run was made at a negative charge, since the search stops where PBEsol shows no level of the defect's own for more electrons, so such a state isn't ruled out.", "These further numbers aren't settled. A state at a charge of +1 isn't counted, since some of the charge is in a band. If it is counted, then by HSE06's own states, at +2 and +1, (+2/+1) lies 0.24 eV inside the conduction band. The energy of so spread an electron depends on the cell. At its one k-point, the perfect crystal's lowest empty level lies 0.94 eV above the conduction-band bottom, and the electron gains up to 0.11 eV by exchange with itself."]}, "run_times": {"this_property": ["Our DFT code, r²SCAN single point (8 atoms, 75 k-points): 8 s on 4 vCPUs (Intel Xeon).", "Our DFT code, HSE06 single point with band energies (8 atoms, 75 k-points, bands at 2 k-points): 42 s on 16 vCPUs (AMD EPYC).", "Our DFT code, r²SCAN single point with band energies (8 atoms, 5×5×5 k-mesh, bands at 4 k-points): 10 s on 4 vCPUs (AMD EPYC).", "Our DFT code, r²SCAN DFPT Γ-point phonons, permittivity and Born charges with their ground state (8 atoms, 147 k-points, further k-points of its own for the field's response): 46 s on 16 vCPUs (Intel Xeon).", "pydefect, finite-size charge corrections, 10 runs: 1 to 3 s each on 4 vCPUs, summing to 18 s.", "Its runs, timed or not, include those on the perfect crystal, and the semilocal search for the defect's structures."]}}